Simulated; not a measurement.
{"formula": "WO3", "space_group": "P2_1/c", "property": "point defect", "of": {"defect": "O vacancy", "site": ["O", "4e", 0.2482, 0.1849, 0.4941]}, "method": {"name": "HSE06 supercell at one k-point, with the atoms relaxed from where r²SCAN left them after a search in PBEsol, and corrected for its size, with r²SCAN's changes of energy in a larger supercell of 160 atoms", "program": "VASP 6.6.1, with our DFT code for the band gap and the permittivities, and pydefect 0.10.1 for the correction", "known_error": "Seven anion vacancies' levels were 0.5 eV from measured ones on average; those tests had no larger supercell and no relaxation in the hybrid."}, "notes": ["An element's sites are numbered in the order in which the structure lists them.", "In such a compound of W, HSE06's gap may be too wide as well as too narrow, and the levels' depths err with it.", "The remaining notes are on the crystal's structure and ground state.", "The gap in r²SCAN is typically 20 to 30% too narrow, by our tests."], "caution": "Some of these results are doubtful; see the notes after them.", "values": {"host_band_gap_eV": 3.08, "stable_charges": [2, 1, 0], "further_charges_may_be_stable": true, "transition_levels": [{"charges": "+2/+1", "above_valence_band_eV": null, "below_conduction_band_eV": null}, {"charges": "+1/0", "above_valence_band_eV": null, "below_conduction_band_eV": null}]}, "structure": {"cell": {"a": 5.285, "b": 5.193, "c": 7.742, "beta": 91.37}, "sites": [["W", "4e", 0.2458, 0.2351, 0.2139], ["O", "4e", 0.0395, 0.5372, 0.2827], ["O", "4e", 0.2482, 0.1849, 0.4941], ["O", "4e", 0.4687, 0.5315, 0.7173]], "relaxed_in": "r²SCAN", "starting_structure": "a calculated one from the Materials Project"}, "ground_state": {"method": "r²SCAN", "program": "our DFT code", "energy_above_hull_meV_per_atom": 0, "magnetic_order": "none"}, "notes_on_the_results": {"notes": ["Charges from +2 to 0 were calculated, in a supercell of 64 atoms whose images lie 10.4 Å apart. There, at one mean-value k-point, away from Γ, VASP relaxed 18 defect structures with PBEsol, and then, with r²SCAN, the best at each charge that the defect held. A relaxation stops, often at its first step in the second functional, once it is predicted to gain under 4 meV more in the first or 8 meV in the second, and that gain is counted. One that runs out of steps may have up to 50 meV left. The size correction (after Kumagai and Oba) uses a static permittivity of 10 to 60 by axis. Each of three sites of O had its own search through the charges. The numbers here are for the site O2, on which the defect costs least in r²SCAN, to within 0.1 eV, in mid-gap.", "VASP then relaxed the perfect cell and two of the defect's structures in HSE06, on the same lattice. The perfect cell's atoms moved by up to 0.06 Å, which gained 0.16 eV, and the defect's structures were given the same moves beforehand. The valence-band top is the perfect cell's highest level, moved by r²SCAN's step from its k-point to the true top. The gap of 3.08 eV is HSE06's by our DFT code on r²SCAN's structure, less the 0.01 eV by which relaxing narrowed it at the cell's k-point. These values leave out spin–orbit coupling, which narrows the ground state's gap by 0.02 eV.", "A carrier is widely spread in the hybrid. In so small a cell its exchange with itself and the size correction then make its level too deep, so that isn't settled.", "With r²SCAN, VASP also relaxed the states that are stable or nearly so in a larger supercell, of 160 atoms whose images lie 13.9 Å apart, and corrected them likewise. That changed their energies by +0.26 eV at +2. HSE06 wasn't run in that cell, and its energies at those charges are given the same changes.", "As the Fermi level rises through the gap, the defect's charge goes from +2 to +1, then 0. (+2/+1) isn't settled, and came out 2.67 eV above the valence-band top and 0.41 eV below the conduction-band bottom. (+1/0) isn't settled: at a charge of 0, a further electron may well be held like the one before it, but this method can't show by how much. It isn't known whether the defect can turn negative.", "Counting from the valence-band top, the study from r²SCAN's energies, in HSE06's gap of 3.09 eV on r²SCAN's structure, has (+2/+1) shallow, about 0.064 eV from the conduction-band bottom by a hydrogen-like model; (+1/0) shallow, about 0.016 eV from the conduction-band bottom by a hydrogen-like model.", "At a charge of +2, its nearest W (at first 1.74 Å away) moves about 0.65 Å outwards. At a charge of +1, with one unpaired electron and 84% of the atoms' spin on eight W, its nearest W (at first 1.74 Å away) moves about 0.65 Å outwards.", "The defect's own relaxation in HSE06 gained 0.02 eV at +2 and 0.11 eV at +1. At a charge of +1 a carrier has a wide orbital, which in so small a cell gains up to 0.15 eV too much by exchange with itself, so it may be bound that much less.", "The following capture's numbers are only for information, and aren't settled, since its level isn't. At a charge of +1 the defect can capture a hole from the valence-band top, which frees 2.67 eV. The atoms then move, by 3.1 amu^½ Å in mass-weighted distance, and give 0.48 eV to phonons, so the emission peaks at 2.19 eV. Of that relaxation, 0.24 eV is the correction for the cell's size, mostly for the ions' polarisation beyond it. The motion and its forces are only those within the cell. By the forces that set off that motion, the phonons' mean energy is 45 meV, and so the Huang–Rhys factor is 11. That makes the band 0.34 eV wide at half its height in the cold, and 0.41 eV at 300 K. The two states' parabolas cross 2.5 eV up, which is the classical barrier to capture without light. Any error in HSE06's gap passes into these energies.", "The levels on the other sites are only for information, and are from r²SCAN's energies in the first supercell, counted from HSE06's valence-band top. On O1 it costs 0.55 eV more in mid-gap, and has (+2/+1) at 2.98 eV; (+1/0) not settled. On O3 it costs 0.62 eV more in mid-gap, and has (+2/+1) at 2.93 eV; (+1/0) not settled. So a lower state on another site may have been missed."]}, "run_times": {"this_property": ["Our DFT code, r²SCAN single point (16 atoms, 48 k-points): 5 s on 4 vCPUs (AMD EPYC).", "Our DFT code, HSE06 single point with band energies (16 atoms, 48 k-points, bands at 4 k-points): 72 s on 16 vCPUs (Intel Xeon).", "Our DFT code, r²SCAN single point with band energies (16 atoms, 96 k-points, bands at 4 k-points): 7 s on 4 vCPUs (AMD EPYC).", "Our DFT code, r²SCAN DFPT Γ-point phonons, permittivity and Born charges with their ground state (16 atoms, 72 k-points, further k-points of its own for the field's response): 84 s on 16 vCPUs (Intel Xeon).", "pydefect, finite-size charge corrections, 24 runs: 2 to 3 s each on 4 vCPUs, summing to 58 s.", "Its runs, timed or not, include those on the perfect crystal, and the semilocal search for the defect's structures."]}}